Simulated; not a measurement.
{"material": "amorphous SiO₂/largely crystalline HfO₂ with an oxide layer of 50% In and 50% Sc", "family": "dipole layers between amorphous silica and largely crystalline hafnia", "design": {"dopant": "In", "codopant": "Sc", "share": 50}, "added_cations_1e14_per_cm2": {"In": 3.63, "Sc": 3.63}, "method": "Learned potentials made this structure. NEP89 quenched the two films, and PET-MAD relaxed them, and then, with every mass set to 25 u, melted the middle of the stack at 5000 K, held it at 3200 K for 4.5 ps, cooled it to 1400 K in 9 ps and then to 100 K, and relaxed it. r²SCAN at 500 eV (PAW, Γ point, dipole correction) then relaxed it for up to 12 steps, towards 0.12 eV/Å. Atoms tagged 0 stayed where the potentials put them, and those tagged 2 moved as one body. The undoped stacks' and crystalline oxides' values were calculated beforehand in the DFT code, with the same PAW files. A threshold shift is the vacuum step of a blank, which is the same stack with a layer of HfO₂, less this stack's.", "check_against_measurements": "This method missed its check: for six elements, differences between mean shifts were 0.32 V off, where 0.25 was allowed and predicting no change gives 0.44. That supports a large change's direction, and not its size. The other quantities are unchecked. No measured shift was compared for In. Measured with Sc alone, in other stacks: −0.05 V for a whole film of its oxide, with fixed charge taken out (Adachi et al., ECS Transactions 11(4), 157, 2007).", "limits": "There is no silicon channel, gate metal or fixed charge, and the layer was put at the interface by hand. The potentials have no explicit long-range electrostatics. PET-MAD's energies favour large dipoles more than r²SCAN's do, so it probably exaggerates differences between layers. The slab's free faces can set its gap. The melt's height is fixed by an assumed volume for each oxide, which the added thickness mostly repeats.", "note": "This is one small glass. Its step scatters from glass to glass by 0.6 to 1.2 V, depending on the layer, so only the mean of many is a prediction. A state's shares are as the DFT code divides it among the atoms, and another division would give other shares.", "zero_of_the_shifts": "The blank only adds HfO₂ to HfO₂, which should shift nothing, yet its vacuum step lies 0.26 ± 0.05 V from that of the stack with no layer, for an unknown cause. So the zero of these shifts is unsure by about that much, and those from the blank were mostly more negative than the measured ones. This layer's mean shift is negative from the blank and positive from the stack with no layer, so the calculation doesn't show which way it moves a threshold.", "threshold_shift_of_all_cells_V": {"mean": -0.08, "standard_error": 0.066, "cells": 127, "mean_from_the_stack_with_no_layer": 0.192}, "r2SCAN": {"vacuum_step_hafnia_less_silica_eV": -1.518, "slab_gap_eV": 3.49, "highest_filled_state_shares": {"O": 0.96, "Si": 0.03, "Hf": 0.0, "In": 0.0, "Sc": 0.0}, "lowest_empty_state_shares": {"O": 0.56, "Si": 0.02, "Hf": 0.12, "In": 0.28, "Sc": 0.03}, "threshold_shift_V": 0.166, "largest_force_left_eV_per_angstrom": 0.095, "dopants": {"In": {"effective_coordination_number": 4.94, "oxygen_bond_angstrom": 2.133, "share_of_its_oxygens_on_Si": 0.22, "share_of_its_oxygens_on_Hf": 0.78}, "Sc": {"effective_coordination_number": 4.56, "oxygen_bond_angstrom": 2.066, "share_of_its_oxygens_on_Si": 0.42, "share_of_its_oxygens_on_Hf": 0.58}}, "Si_O_Si_bridges": 43, "oxygens_on_one_Si": 10, "O_O_bonds": 0}, "structure_from_the_learned_potentials": {"cell_angstrom": [10.5, 10.5, 29.0], "elements": "O O O O Si O O Si O Si O Si O O O O O Si Si O O Si Si Si O Si O O O Si O O O Si Si O O O Si O Si O O Si O Si O O Si O O O O O Si O O O O O O Si O Si Si O O O Si O O Si O O Hf O O O O O Hf O Hf Hf O O O Hf Hf O Hf Hf O O Hf Hf O O O O O O O O O Hf O O Hf Hf O O O O O O O Hf O O O Hf Hf Hf O Hf Hf O O O Hf O O O Hf O O O Hf O Hf O Hf O O O O O O O O O In O O Sc In Sc In In O Sc O Sc", "tags": "11101010110011101010101001111111010100000111000000000001100111001111000111221212221211212222211111112212122121221211212111211122221221122111212211111111111111111111", "positions_angstrom": [[0.689, 4.439, 10.314], [7.688, 8.159, 9.896], [7.468, 0.477, 18.999], [5.884, 2.443, 5.646], [4.157, 1.146, 13.736], [0.564, 1.267, 5.561], [9.466, 2.908, 12.09], [8.22, 1.629, 8.446], [8.896, 5.961, 9.436], [3.839, 5.554, 10.671], [4.979, 0.571, 7.412], [3.121, 4.092, 7.829], [8.786, 2.79, 17.4], [0.491, 9.454, 9.895], [10.407, 5.924, 11.926], [8.508, 2.124, 5.407], [6.999, 9.239, 12.238], [9.2, 8.319, 6.024], [1.358, 8.315, 9.136], [8.0, 7.351, 5.418], [5.585, 0.969, 9.974], [5.835, 0.018, 8.665], [7.906, 8.057, 11.519], [1.862, 1.843, 8.924], [3.276, 1.653, 5.778], [4.284, 7.926, 9.147], [8.499, 1.956, 9.973], [3.438, 4.898, 9.226], [0.605, 1.838, 9.948], [10.285, 5.823, 10.251], [2.482, 6.035, 11.434], [0.734, 6.918, 9.563], [7.012, 6.582, 7.695], [1.278, 4.975, 11.817], [3.934, 6.487, 6.316], [2.881, 8.556, 9.588], [9.583, 1.3, 7.643], [5.411, 6.386, 5.622], [4.66, 1.943, 6.596], [0.157, 7.94, 5.374], [6.974, 6.236, 6.093], [7.625, 6.017, 16.103], [3.117, 1.688, 9.93], [9.818, 1.864, 10.917], [1.915, 0.639, 7.832], [9.534, 1.0, 6.04], [1.792, 3.168, 7.961], [2.84, 7.321, 5.457], [8.152, 7.243, 8.655], [7.395, 0.229, 8.258], [2.162, 9.77, 5.571], [4.149, 7.168, 7.758], [7.429, 4.682, 5.775], [3.195, 5.057, 6.541], [1.643, 8.293, 5.954], [4.043, 10.033, 11.442], [4.711, 6.949, 10.388], [9.048, 9.944, 5.772], [7.467, 2.858, 7.688], [9.861, 0.448, 11.738], [4.625, 4.684, 11.744], [2.106, 9.484, 13.797], [4.41, 3.12, 7.685], [1.981, 0.748, 6.186], [4.24, 1.04, 10.885], [1.164, 9.307, 15.076], [5.434, 9.016, 8.962], [4.32, 1.939, 12.282], [7.337, 3.072, 6.08], [9.196, 7.953, 7.626], [1.437, 8.235, 7.551], [0.057, 9.52, 11.457], [5.307, 0.005, 13.82], [3.402, 4.024, 17.409], [2.218, 0.492, 23.198], [0.466, 6.891, 23.622], [7.387, 2.943, 20.001], [2.222, 9.739, 21.614], [6.846, 9.93, 16.273], [5.719, 9.746, 21.61], [9.217, 0.494, 23.196], [5.718, 7.219, 21.811], [9.034, 9.782, 19.305], [5.718, 0.496, 23.194], [4.293, 0.278, 19.41], [8.866, 8.019, 17.87], [5.718, 1.969, 21.804], [7.76, 1.102, 16.952], [7.469, 8.333, 22.094], [7.469, 4.451, 23.567], [5.718, 5.746, 23.199], [0.47, 3.079, 22.096], [3.97, 4.45, 23.57], [2.328, 1.848, 18.3], [4.12, 9.281, 18.032], [9.191, 3.316, 19.241], [3.367, 8.421, 13.843], [5.418, 7.885, 17.292], [2.033, 9.446, 18.504], [0.37, 6.766, 16.43], [0.468, 4.449, 23.567], [9.219, 7.214, 21.801], [5.843, 1.972, 17.578], [7.471, 6.893, 23.621], [7.76, 8.271, 20.032], [7.469, 3.083, 22.093], [2.218, 7.212, 21.808], [2.918, 7.441, 17.269], [3.967, 8.331, 22.098], [8.286, 3.053, 13.67], [7.469, 9.701, 23.569], [0.467, 9.698, 23.564], [9.059, 5.169, 18.665], [2.218, 1.962, 21.806], [4.137, 2.975, 19.991], [3.84, 8.097, 19.924], [3.966, 6.892, 23.626], [5.759, 1.66, 19.563], [9.22, 1.965, 21.806], [1.841, 5.606, 18.824], [0.58, 3.164, 19.958], [2.121, 7.495, 19.271], [3.968, 3.082, 22.096], [1.978, 0.512, 19.708], [3.894, 0.028, 16.587], [2.126, 5.467, 16.642], [2.218, 5.742, 23.199], [5.718, 4.497, 21.612], [3.968, 1.642, 23.622], [3.97, 9.7, 23.571], [2.443, 3.695, 19.164], [7.467, 1.643, 23.619], [9.216, 9.742, 21.611], [9.444, 10.388, 17.296], [7.249, 7.921, 16.568], [9.219, 4.491, 21.61], [0.468, 1.64, 23.625], [0.776, 4.097, 16.754], [10.28, 8.686, 16.282], [9.14, 4.544, 14.5], [9.218, 5.745, 23.193], [0.233, 8.028, 19.932], [0.469, 8.328, 22.093], [2.221, 4.491, 21.614], [3.409, 5.538, 14.995], [9.444, 8.419, 11.815], [0.06, 0.493, 19.756], [1.307, 9.247, 12.423], [7.454, 6.657, 12.12], [2.688, 0.491, 13.823], [4.173, 2.4, 14.779], [6.077, 7.679, 14.534], [7.328, 5.908, 13.995], [8.047, 1.384, 14.818], [6.571, 3.984, 13.652], [9.067, 6.837, 19.684], [7.34, 9.963, 14.203], [3.904, 2.003, 16.808], [9.459, 5.015, 16.5], [4.225, 7.394, 15.489], [8.735, 8.53, 15.08], [4.975, 8.822, 12.576], [1.91, 3.993, 12.9], [3.85, 4.091, 13.437]]}, "structure_after_r2SCAN": {"cell_angstrom": [10.5, 10.5, 29.0], "elements": "O O O O Si O O Si O Si O Si O O O O O Si Si O O Si Si Si O Si O O O Si O O O Si Si O O O Si O Si O O Si O Si O O Si O O O O O Si O O O O O O Si O Si Si O O O Si O O Si O O Hf O O O O O Hf O Hf Hf O O O Hf Hf O Hf Hf O O Hf Hf O O O O O O O O O Hf O O Hf Hf O O O O O O O Hf O O O Hf Hf Hf O Hf Hf O O O Hf O O O Hf O O O Hf O Hf O Hf O O O O O O O O O In O O Sc In Sc In In O Sc O Sc", "tags": "11101010110011101010101001111111010100000111000000000001100111001111000111221212221211212222211111112212122121221211212111211122221221122111212211111111111111111111", "positions_angstrom": [[0.696, 4.427, 10.282], [7.648, 8.178, 9.85], [7.338, 0.376, 18.878], [5.884, 2.443, 5.646], [4.126, 1.065, 13.672], [0.564, 1.267, 5.561], [9.489, 2.89, 12.068], [8.22, 1.629, 8.446], [8.905, 5.987, 9.462], [3.848, 5.551, 10.649], [4.979, 0.571, 7.412], [3.121, 4.092, 7.829], [8.672, 2.696, 17.277], [0.41, 9.443, 9.831], [10.447, 5.873, 11.94], [8.508, 2.124, 5.407], [6.948, 9.187, 12.157], [9.2, 8.319, 6.024], [1.33, 8.315, 9.126], [8.0, 7.351, 5.418], [5.601, 0.979, 9.966], [5.835, 0.018, 8.665], [7.866, 8.015, 11.46], [1.862, 1.843, 8.924], [3.276, 1.653, 5.778], [4.25, 7.944, 9.139], [8.497, 1.962, 9.969], [3.426, 4.92, 9.208], [0.618, 1.802, 9.961], [10.3, 5.817, 10.268], [2.507, 5.987, 11.452], [0.756, 6.91, 9.584], [7.012, 6.582, 7.695], [1.304, 4.903, 11.793], [3.934, 6.487, 6.316], [2.85, 8.574, 9.579], [9.583, 1.3, 7.643], [5.411, 6.386, 5.622], [4.66, 1.943, 6.596], [0.157, 7.94, 5.374], [6.974, 6.236, 6.093], [7.546, 5.956, 15.962], [3.133, 1.729, 9.909], [9.815, 1.835, 10.904], [1.915, 0.639, 7.832], [9.534, 1.0, 6.04], [1.792, 3.168, 7.961], [2.84, 7.321, 5.457], [8.152, 7.243, 8.655], [7.395, 0.229, 8.258], [2.162, 9.77, 5.571], [4.149, 7.168, 7.758], [7.429, 4.682, 5.775], [3.195, 5.057, 6.541], [1.643, 8.293, 5.954], [4.017, 10.029, 11.375], [4.675, 6.984, 10.399], [9.048, 9.944, 5.772], [7.467, 2.858, 7.688], [9.794, 0.407, 11.706], [4.683, 4.655, 11.653], [2.057, 9.44, 13.696], [4.41, 3.12, 7.685], [1.981, 0.748, 6.186], [4.24, 1.037, 10.846], [1.095, 9.258, 14.96], [5.403, 9.029, 8.962], [4.338, 1.912, 12.25], [7.337, 3.072, 6.08], [9.196, 7.953, 7.626], [1.437, 8.235, 7.551], [-0.008, 9.486, 11.396], [5.263, -0.078, 13.734], [3.284, 3.894, 17.266], [2.051, 0.352, 23.028], [0.299, 6.75, 23.452], [7.214, 2.841, 19.84], [2.055, 9.598, 21.444], [6.764, 9.85, 16.13], [5.552, 9.606, 21.44], [9.05, 0.353, 23.026], [5.552, 7.079, 21.641], [8.903, 9.681, 19.164], [5.551, 0.355, 23.024], [4.145, 0.15, 19.22], [8.776, 7.938, 17.738], [5.551, 1.829, 21.634], [7.64, 1.022, 16.835], [7.302, 8.192, 21.924], [7.302, 4.31, 23.397], [5.551, 5.605, 23.029], [0.303, 2.938, 21.926], [3.803, 4.309, 23.4], [2.152, 1.719, 18.131], [3.986, 9.142, 17.855], [9.017, 3.246, 19.11], [3.306, 8.37, 13.734], [5.345, 7.808, 17.154], [1.877, 9.318, 18.303], [0.301, 6.702, 16.341], [0.302, 4.308, 23.397], [9.052, 7.074, 21.631], [5.722, 1.865, 17.444], [7.305, 6.752, 23.451], [7.597, 8.161, 19.863], [7.302, 2.942, 21.923], [2.052, 7.071, 21.638], [2.846, 7.323, 17.117], [3.8, 8.19, 21.928], [8.189, 2.985, 13.56], [7.302, 9.56, 23.399], [0.3, 9.558, 23.394], [8.926, 5.086, 18.497], [2.052, 1.821, 21.636], [3.953, 2.818, 19.824], [3.675, 7.976, 19.765], [3.799, 6.751, 23.456], [5.614, 1.534, 19.415], [9.053, 1.824, 21.636], [1.735, 5.488, 18.659], [0.406, 3.05, 19.79], [1.969, 7.378, 19.095], [3.801, 2.941, 21.926], [1.857, 0.373, 19.543], [3.783, -0.104, 16.418], [2.064, 5.351, 16.48], [2.051, 5.601, 23.029], [5.551, 4.357, 21.442], [3.801, 1.501, 23.452], [3.803, 9.559, 23.401], [2.268, 3.566, 18.991], [7.3, 1.502, 23.449], [9.049, 9.602, 21.441], [9.338, 10.31, 17.181], [7.175, 7.85, 16.433], [9.052, 4.351, 21.44], [0.301, 1.499, 23.455], [0.69, 4.002, 16.588], [10.226, 8.629, 16.175], [9.038, 4.466, 14.376], [9.051, 5.604, 23.023], [0.089, 7.915, 19.781], [0.302, 8.187, 21.923], [2.054, 4.35, 21.444], [3.387, 5.431, 14.868], [9.406, 8.362, 11.767], [-0.049, 0.349, 19.652], [1.27, 9.209, 12.316], [7.418, 6.598, 12.012], [2.642, 0.444, 13.709], [4.142, 2.304, 14.722], [6.002, 7.612, 14.382], [7.23, 5.836, 13.87], [7.958, 1.346, 14.724], [6.452, 3.908, 13.57], [8.919, 6.747, 19.516], [7.311, 9.915, 14.084], [3.777, 1.874, 16.699], [9.39, 4.96, 16.36], [4.164, 7.294, 15.34], [8.684, 8.472, 14.97], [4.916, 8.746, 12.469], [1.972, 3.872, 12.806], [3.942, 3.991, 13.342]]}, "run_times": ["melt and quench of 2 cells with the learned potential PET-MAD, 64 runs (164 atoms): 2,557 to 7,213 s each on 4 vCPUs (AMD EPYC, Intel Xeon).", "r²SCAN relaxation, 128 runs (164 atoms): 101 to 719 s each on 16 vCPUs (AMD EPYC, Intel Xeon).", "HSE06 single point, 4 runs (164 atoms): 594 to 761 s each on 16 vCPUs (AMD EPYC, Intel Xeon)."]}